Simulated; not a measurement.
{"formula": "Hf2Fe3Co", "space_group": "R-3m", "property": "orbital make-up of the electronic states", "method": {"name": "r²SCAN, with Löwdin's projections of the states", "program": "our DFT code", "known_error": "In our tests on 61 crystals, our DFT code and VASP agreed within 0.05 eV on a centre and 1 point on a share nine times in ten, but another choice of orbitals often changes a share by 10 to 60% of itself, and typically moves a centre by 0.1 eV, or by 0.3 for an early metal's d and 0.7 for a metal's p."}, "notes": ["Our DFT code projects the states on free atoms' orbitals, made orthogonal by Löwdin's method, and our own script averages over energy, so counts and shares are approximate.", "A shell's centre is the mean energy of the middle 80% of its filled states, over all its element's atoms, and its marks are the means around their 10% and 90% points. Its count includes its share of the bonds, so a formally empty shell has one too.", "Energies are from the Fermi level, and states are counted down to −12 eV, or −17 for Hf 5d. A shell may have gaps between its marks, so its centre is a mean and needn't be a level. Weight in a distant band can pull a mark far out, and the centre too.", "Densities of states are of both spins, and are converged to about 5%, except beside narrow peaks and in dips. Those at the Fermi level are averaged over about 0.1 eV, so beside a steep edge they take in its tail.", "The rest of the states lies in shells that aren't named, such as most elements' outer s, or in no orbital, as between the atoms. Most metals' empty p shells aren't projected on, so their neighbours' counts and shares take in part of that weight.", "These states are calculated without spin–orbit coupling, which would split Hf 5d.", "The remaining notes are on the crystal's structure and ground state.", "r²SCAN puts the magnetic metals Cr, Fe and Co too low in energy beside many of their compounds, so one that has been made can seem unstable, most of all where that element is among its competing phases.", "r²SCAN can give a metal moments that are too large, or that the real one lacks, and can choose the wrong order."], "values": {"filled_shells": {"Hf 5d": {"electrons_per_atom": 3.2, "centre_eV": -2.61, "lower_mark_eV": -4.9, "upper_mark_eV": -0.8}, "Fe 3d": {"electrons_per_atom": 6.7, "centre_eV": -2.77, "lower_mark_eV": -4.5, "upper_mark_eV": -1.2}, "Co 3d": {"electrons_per_atom": 7.7, "centre_eV": -2.78, "lower_mark_eV": -4.4, "upper_mark_eV": -1.5}}, "states_at_the_fermi_level_per_eV_per_atom": 0.53, "mean_states_per_eV_per_atom_in_ranges_from_the_fermi_level": {"−1.5 to 0 eV": 0.79, "−0.3 to 0 eV": 0.5, "0 to 0.3 eV": 0.69, "0 to 1.5 eV": 1.21}, "shares_at_the_fermi_level_percent": {"Fe 3d": 42, "Hf 5d": 30, "Co 3d": 14, "the rest": 14}, "states_at_the_fermi_level_per_eV_per_atom_of_its_element": {"Hf 5d": 0.48, "Fe 3d": 0.44, "Co 3d": 0.45}}, "structure": {"cell": {"a": 4.967, "c": 12.081}, "sites": [["Hf", "6c", 0, 0, 0.3747], ["Fe", "9d", 0.5, 0, 0.5], ["Co", "3a", 0, 0, 0]], "relaxed_in": "r²SCAN", "starting_structure": "a calculated one from the Alexandria database"}, "ground_state": {"method": "r²SCAN", "program": "our DFT code", "energy_above_hull_meV_per_atom": 23, "magnetic_order": "ferromagnetic"}, "notes_on_the_results": {"notes": ["Within 1.5 eV of the Fermi level the density of states, per eV and atom and averaged over about 0.1 eV, is highest (1.93) at −1.45 eV. Within 1.5 eV of the Fermi level it is lowest (0.31) at −0.75 eV."]}, "run_times": {"this_property": ["Our DFT code, r²SCAN single point with density of states (6 atoms, 9×9×9 k-mesh, 16×16×16 k-mesh for the density of states, spin-polarised): 35 s on 16 vCPUs (AMD EPYC)."]}}